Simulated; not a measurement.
{"formula": "Tl2SiS3", "space_group": "P-1", "property": "point defect", "of": {"defect": "Si vacancy"}, "method": {"name": "HSE06 supercell at one k-point, with the atoms held where r²SCAN+rVV10 left them after a search in PBEsol, and corrected for its size", "program": "VASP 6.6.1, with our DFT code for the band gap and the permittivities, and pydefect 0.10.1 for the correction"}, "notes": ["Charges from +2 to −4 were calculated, in a supercell of 48 atoms whose images lie 10.7 Å apart. There, at one mean-value k-point, away from Γ, VASP relaxed 55 defect structures with PBEsol, and then, with r²SCAN+rVV10, the best at each charge that the defect held. A relaxation stops, often at its first step in the second functional, once it is predicted to gain under 4 meV more in the first or 8 meV in the second, and that gain is counted. One that runs out of steps may have up to 50 meV left. The size correction (after Kumagai and Oba) uses a static permittivity of 12 to 22 by axis.", "In such a compound of Tl, HSE06's gap may be too wide as well as too narrow, and the levels' depths err with it.", "The remaining notes are on the crystal's structure and ground state.", "The gap in r²SCAN+rVV10 is typically 20 to 30% too narrow, by our tests.", "With spin–orbit coupling a gap in r²SCAN+rVV10 is usually too narrow, so it needn't be nearer the real one than the gap without."], "caution": "Some of these results are doubtful; see the notes after them.", "structure": {"cell": {"a": 6.549, "b": 6.681, "c": 8.328, "alpha": 68.2, "beta": 90.86, "gamma": 68.52}, "sites": [["Tl", "2i", 0.0592, 0.1115, 0.1713], ["Tl", "2i", 0.3112, 0.2574, 0.6098], ["Si", "2i", 0.4538, 0.4318, 0.1789], ["S", "2i", 0.1277, 0.5076, 0.2269], ["S", "2i", 0.2996, 0.7474, 0.5977], ["S", "2i", 0.479, 0.7511, 0.9962]], "relaxed_in": "r²SCAN+rVV10", "starting_structure": "a calculated one from the Materials Project"}, "values": {"host_band_gap_eV": 2.64, "stable_charges": [2, 0, -2, -4], "transition_levels": [{"charges": "+2/0", "above_valence_band_eV": 0.38, "below_conduction_band_eV": 2.26}, {"charges": "0/-2", "above_valence_band_eV": 1.46, "below_conduction_band_eV": 1.18}, {"charges": "-2/-4", "above_valence_band_eV": 1.81, "below_conduction_band_eV": 0.83}]}, "ground_state": {"method": "r²SCAN+rVV10", "program": "our DFT code", "energy_above_hull_meV_per_atom": 0, "magnetic_order": "none"}, "notes_on_the_results": {"notes": ["VASP then ran HSE06 on eight of the defect's structures and on the perfect cell, with the atoms held. Those are the states that were stable in r²SCAN or might become so, and the hybrid hasn't tested any other charge. The valence-band top is the perfect cell's highest level, moved by r²SCAN's step from its k-point to the true top, and the gap of 2.6 eV is HSE06's by our DFT code. These values leave out spin–orbit coupling, which narrows the ground state's gap by 0.13 eV.", "As the Fermi level rises through the gap, the defect's charge goes from +2 to 0, then −2, then −4. (+2/0) lies 0.38 eV above the valence-band top and 2.26 eV below the conduction-band bottom. It takes more than one electron at once (negative U), and there the charge +1 lies 0.11 eV higher. (0/−2) lies 1.46 eV above the valence-band top and 1.18 eV below the conduction-band bottom. It takes more than one electron at once (negative U), and there the charge −1 lies 0.56 eV higher. (−2/−4) lies 1.81 eV above the valence-band top and 0.83 eV below the conduction-band bottom. It takes more than one electron at once (negative U), and there the charge −3 lies 0.42 eV higher.", "Counting from the valence-band top, the study from r²SCAN+rVV10's energies, in the same gap, has (+2/+1) at 0.31 eV; (+1/0) at 0.33 eV; (0/−2) at 1.33 eV; (−2/−4) at 1.65 eV.", "At a charge of −4, its 4 nearest S (at first 2.08 to 2.18 Å away) move about 0.3 Å outwards. At a charge of −2, its 4 nearest S (at first 2.08 to 2.18 Å away) move by up to 0.4 Å outwards and 0.5 Å inwards, and two S have formed a bond of 2.10 Å. At a charge of 0, one S atom nearby moves 2.0 Å, into the empty site, and then has 2 S at 2.06 Å. At a charge of +2, one S atom nearby moves 2.2 Å, into the empty site, and then has 3 S at 1.97 to 2.20 Å.", "At a charge of +2 at least one starting structure didn't settle, or rearranged the whole cell, and is left out. At a charge of −2 or above, the vacancy's holes can bond the anions around it in many ways. So further starting structures brought those anions together, or moved one towards the empty site. The most promising new structures, if any, were also relaxed in r²SCAN+rVV10, and count where it finds them clearly lower. A still lower one isn't ruled out.", "At a charge of +2 it has in effect become S on Si's site beside a vacancy of S. No barrier to that change was calculated, so a plain vacancy may persist, with other levels. Only the nearest neighbours are listed, so longer bonds may be left out.", "The remaining notes are on the crystal's structure and ground state.", "Learned potentials relaxed some other structures of this formula and put them higher, and DFT didn't calculate them, so one may still be lower."], "on_the_method": {"known_error": "This sort of defect wasn't checked systematically, but donors' levels deeper than 0.1 eV were 0.3 eV from measured ones on average, and anion vacancies' 0.5 eV."}}, "run_times": {"this_property": ["Our DFT code, r²SCAN single point (12 atoms, 36 k-points): 9 s on 4 vCPUs (AMD EPYC).", "Our DFT code, r²SCAN single point (12 atoms, 120 k-points): 8 s on 16 vCPUs (AMD EPYC).", "Our DFT code, r²SCAN single point with band energies, 2 runs (12 atoms, 36 k-points): 6 s (bands at 53 k-points) and 10 s (bands at 102 k-points) on 16 vCPUs (AMD EPYC).", "Our DFT code, r²SCAN single point with band energies, 2 runs (12 atoms, 36 k-points): 12 s (bands at 15 k-points) and 16 s (bands at 30 k-points) on 4 vCPUs (AMD EPYC).", "Our DFT code, HSE06 single point with band energies (12 atoms, 36 k-points, bands at 4 k-points): 2.4 min on 16 vCPUs (AMD EPYC).", "Our DFT code, r²SCAN single point with band energies (12 atoms, 60 k-points, bands at 4 k-points): 11 s on 4 vCPUs (AMD EPYC).", "Our DFT code, r²SCAN DFPT Γ-point phonons, permittivity and Born charges with their ground state (12 atoms, 48 k-points, further k-points of its own for the field's response): 44 s on 16 vCPUs (AMD EPYC).", "Our DFT code, r²SCAN DFPT Γ-point phonons with their ground state (12 atoms, 210 k-points): 83 s on 16 vCPUs (AMD EPYC).", "pydefect, finite-size charge corrections, 61 runs: 2 to 6 s each on 4 vCPUs, summing to 2.6 min.", "Its runs, timed or not, include those on the perfect crystal, and the semilocal search for the defect's structures."]}}